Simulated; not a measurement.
{"formula": "Hg2ZnSe3", "space_group": "Cc", "property": "surface energy and work function", "of": {"face": "(0 1 0)", "terminations": ["HgZnSe, with Se at 0.15 Å beneath it as cut", "HgSe, with HgSe at 0.24 Å beneath it as cut"]}, "method": {"name": "r²SCAN+rVV10 on a slab", "program": "dft", "known_error": "In our r²SCAN tests, work functions were 0.2 eV too low on average and up to 0.7 (37 faces of 16 crystals), and five elements' mean surface energies within 21% of measurement; compounds' are untested."}, "notes": ["The surface stress is rough: in our test on one face of a metal, it went from 0.8 to 1.9 N/m with the mesh and the thickness.", "The cut breaks 6.0 Hg–Se (2.65 to 2.66 Å) and 2.0 Zn–Se (2.44 Å) bonds per nm², for the two new faces together.", "The slab's two sides differ, so its energy and stress are their means, and any pair of numbers is in the order of the terminations.", "The slab is bare and stoichiometric. A learned potential (PET-OMat) chose its cut and starting positions, from which r²SCAN+rVV10 relaxed it, with its middle held. A reconstruction may have been missed, and no other thickness was tried.", "The values leave out spin–orbit coupling."], "caution": "Some of these results are doubtful; see the notes after them.", "structure": {"cell": {"a": 7.29, "b": 12.711, "c": 7.276, "beta": 109.05}, "sites": [["Hg", "4a", 0, 0.0847, 0], ["Hg", "4a", 0.0058, 0.2569, 0.5009], ["Zn", "4a", 0.0007, 0.4203, -0.0008], ["Se", "4a", 0.1147, 0.4287, 0.3566], ["Se", "4a", 0.1213, 0.2623, 0.8863], ["Se", "4a", 0.1468, 0.0852, 0.3861]], "relaxed_in": "r²SCAN+rVV10", "starting_structure": "a calculated one from the Alexandria database", "slab": {"atoms": 24, "thickness_A": 12.7, "surface_cell": {"a": 7.28, "b": 7.29, "gamma": 109.1}}}, "values": {"mean_surface_energy_J_per_m2": 0.37, "work_function_eV": null, "mean_tensile_surface_stress_averaged_over_directions_N_per_m": 0.3, "outer_atoms_move_out_from_slab_middle_A": [{"Se": 0.19, "Hg": -0.52, "Zn": -0.56}, {"Hg": -0.62, "Se": 0.2}]}, "ground_state": {"method": "r²SCAN+rVV10", "program": "dft", "energy_above_hull_meV_per_atom": 23, "magnetic_order": "none"}, "notes_on_the_results": {"notes": ["The crystal has next to no gap, but the slab has one of 0.86 eV, and its Fermi level is taken at the middle of that. So its levels are unreliable, and aren't given as values.", "The atoms of so soft a crystal can stay where the learned potential left them, with forces under the limit, so the outer atoms' moves are unsure.", "Another cut of this face gives 0.4 J/m².", "The remaining notes are on the crystal's structure and ground state.", "The ground state's bands, in r²SCAN+rVV10, touch or overlap only slightly, and that functional can close a real gap."]}, "run_times": {"this_property": ["The learned potential PET-OMat, first guess at the structure, which DFT may not use (12 atoms): 11 s on 4 vCPUs (AMD EPYC).", "The learned potential PET-OMat, screening and relaxations of candidate slabs, 3 runs (at most 112 atoms): from 65 s (1 face) to 6.3 min (14 faces) on 16 vCPUs, summing to 8.8 min.", "r²SCAN+rVV10 relaxation in a fixed cell (24 atoms, 25 k-points, cell with vacuum, 6 steps): 6 s on one H100 GPU.", "r²SCAN+rVV10 relaxation in a fixed cell (24 atoms, 25 k-points, cell with vacuum, 8 steps): 4.1 min on 4 vCPUs (AMD EPYC 9R45).", "r²SCAN+rVV10 single point, 3 runs: from 3.8 min (12 atoms, 704 k-points) to 4.6 min (24 atoms, 64 k-points, cell with vacuum) on 4 vCPUs, summing to 13 min.", "r²SCAN+rVV10 single point with band energies (24 atoms, 64 k-points, bands at 20 k-points, cell with vacuum): 2.3 min on 16 vCPUs (AMD EPYC).", "r²SCAN+rVV10 single point with band energies, 5 runs (cell with vacuum): from 63 s (24 atoms, 64 k-points, bands at 20 k-points) to 6.8 min (48 atoms, 40 k-points, bands at 17 k-points) on 16 vCPUs, summing to 14 min.", "r²SCAN+rVV10 relaxation in a fixed cell, 4 runs (cell with vacuum): from 60 s (24 atoms, 25 k-points, 8 steps) to 8.4 min (48 atoms, 15 k-points, 19 steps) on 16 vCPUs, summing to 14 min.", "r²SCAN+rVV10 single point, 7 runs: from 55 s (24 atoms, 64 k-points, cell with vacuum) to 5.0 min (24 atoms, 400 k-points) on 16 vCPUs, summing to 17 min.", "Together these used 16 vCPU-hours and 6 s of an H100.", "These runs were for 6 cuts of its faces together."]}}